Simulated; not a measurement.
{"series": "Ions by the loss of NHMe from MMe2(NHMe), in the gas", "what_changes": "the central atom, M", "about": "These values are gathered from the members' own records, and the series may have further members that aren't given here. A pair of members is compared in the methods that have both. The methods disagree on it if two put it in opposite orders, each by more than any stated margin, and it's otherwise too close to tell if one is within that margin. Signs are counted likewise. A percentage is null where the mean size is within the margin. Agreement between methods doesn't show that they're right.", "quantities": [{"quantity": "the threshold at 0 K of dissociative attachment, with the electron on what is lost, in eV", "methods_and_checks": ["A threshold is the least energy that an electron has to bring for the parts at rest, with no barrier or resonance calculated, and a negative one means that the step gives out energy. Single points in PySCF, in a triple-zeta basis with diffuse functions (quadruple zeta for CCSD(T)), on ωB97X-D3(BJ) structures, with a shared spin–orbit shift and, unless the value is vertical, zero-point energy. A member may never have been made. Each ion has the lowest form that any start reached. Other isomers weren't searched for, and may lie lower. Thresholds of attachment aren't checked against measurements."], "members": [{"member": "e⁻ + BMe2(NHMe) → BMe2 + NHMe⁻", "ωB97M-V": 5.23, "PBE0-D3(BJ)": 5.13, "r²SCAN-D4": 4.96, "B2GP-PLYP-D3(BJ)": 5.16, "CCSD(T)": 5.17}, {"member": "e⁻ + AlMe2(NHMe) → AlMe2 + NHMe⁻", "ωB97M-V": 4.03, "PBE0-D3(BJ)": 3.85, "r²SCAN-D4": 3.81, "B2GP-PLYP-D3(BJ)": 3.97, "CCSD(T)": 3.97}, {"member": "e⁻ + GaMe2(NHMe) → GaMe2 + NHMe⁻", "ωB97M-V": 3.27, "PBE0-D3(BJ)": 3.25, "r²SCAN-D4": 3.19, "B2GP-PLYP-D3(BJ)": 3.34, "CCSD(T)": 3.36}, {"member": "e⁻ + InMe2(NHMe) → InMe2 + NHMe⁻", "ωB97M-V": 2.56, "PBE0-D3(BJ)": 2.52, "r²SCAN-D4": 2.43, "B2GP-PLYP-D3(BJ)": 2.58, "CCSD(T)": 2.58}, {"member": "e⁻ + SiMe2(NHMe) → SiMe2 + NHMe⁻", "ωB97M-V": 2.64, "PBE0-D3(BJ)": 2.96, "r²SCAN-D4": 3.01, "B2GP-PLYP-D3(BJ)": 2.85, "CCSD(T)": 2.71}, {"member": "e⁻ + PMe2(NHMe) → PMe2 + NHMe⁻", "ωB97M-V": 2.86, "PBE0-D3(BJ)": 2.79, "r²SCAN-D4": 2.63, "B2GP-PLYP-D3(BJ)": 2.78, "CCSD(T)": 2.78}, {"member": "e⁻ + AsMe2(NHMe) → AsMe2 + NHMe⁻", "ωB97M-V": 2.26, "PBE0-D3(BJ)": 2.28, "r²SCAN-D4": 2.17, "B2GP-PLYP-D3(BJ)": 2.29, "CCSD(T)": 2.28}, {"member": "e⁻ + SbMe2(NHMe) → SbMe2 + NHMe⁻", "ωB97M-V": 2.09, "PBE0-D3(BJ)": 2.11, "r²SCAN-D4": 2.01, "B2GP-PLYP-D3(BJ)": 2.12, "CCSD(T)": 2.1}], "agreement": {"margin": 0.05, "all methods": {"on_each_member's_sign": {"agree": 8, "disagree": 0}, "on_each_pair's_order": {"agree": 27, "disagree": 1}}, "PBE0-D3(BJ) against ωB97M-V": {"on_each_member's_sign": {"agree": 8, "disagree": 0}, "on_each_pair's_order": {"agree": 27, "disagree": 1}, "mean_difference": -0.00625, "mean_absolute_difference_as_percent_of_the_mean_size": 3.1, "mean_absolute_difference_in_changes_between_members_as_percent_of_their_mean_size": 13.2}, "r²SCAN-D4 against ωB97M-V": {"on_each_member's_sign": {"agree": 8, "disagree": 0}, "on_each_pair's_order": {"agree": 27, "disagree": 1}, "mean_difference": -0.0913, "mean_absolute_difference_as_percent_of_the_mean_size": 5.9, "mean_absolute_difference_in_changes_between_members_as_percent_of_their_mean_size": 17.1}, "B2GP-PLYP-D3(BJ) against ωB97M-V": {"on_each_member's_sign": {"agree": 8, "disagree": 0}, "on_each_pair's_order": {"agree": 27, "disagree": 1}, "mean_difference": 0.0187, "mean_absolute_difference_as_percent_of_the_mean_size": 2.3, "mean_absolute_difference_in_changes_between_members_as_percent_of_their_mean_size": 9.1}, "CCSD(T) against ωB97M-V": {"on_each_member's_sign": {"agree": 8, "disagree": 0}, "on_each_pair's_order": {"agree": 28, "disagree": 0}, "mean_difference": 0.00125, "mean_absolute_difference_as_percent_of_the_mean_size": 1.6, "mean_absolute_difference_in_changes_between_members_as_percent_of_their_mean_size": 6.3}}}, {"quantity": "the threshold at 0 K of dissociative ionisation, in eV", "methods_and_checks": ["A threshold is the least energy that an electron has to bring for the parts at rest, with no barrier or resonance calculated, and a negative one means that the step gives out energy. Single points in PySCF, in a triple-zeta basis with diffuse functions (quadruple zeta for CCSD(T)), on ωB97X-D3(BJ) structures, with a shared spin–orbit shift and, unless the value is vertical, zero-point energy. A member may never have been made. Each ion has the lowest form that any start reached. Other isomers weren't searched for, and may lie lower. The check that follows covers only the members that are marked as within it. On 16 measured thresholds of dissociative ionisation (of halomethanes, three hydrides and three carbonyls), ωB97M-V is off by a mean of 0.25 eV (2.1%), which passes the limit of 3% that was set beforehand, as do its trends."], "members": [{"member": "e⁻ + BMe2(NHMe) → BMe2⁺ + NHMe + 2 e⁻", "ωB97M-V": 11.49, "PBE0-D3(BJ)": 11.48, "r²SCAN-D4": 11.32, "B2GP-PLYP-D3(BJ)": 11.52, "CCSD(T)": 11.67}, {"member": "e⁻ + AlMe2(NHMe) → AlMe2⁺ + NHMe + 2 e⁻", "ωB97M-V": 10.42, "PBE0-D3(BJ)": 10.32, "r²SCAN-D4": 10.33, "B2GP-PLYP-D3(BJ)": 10.43, "CCSD(T)": 10.58}, {"member": "e⁻ + GaMe2(NHMe) → GaMe2⁺ + NHMe + 2 e⁻", "ωB97M-V": 9.54, "PBE0-D3(BJ)": 9.43, "r²SCAN-D4": 9.45, "B2GP-PLYP-D3(BJ)": 9.58, "CCSD(T)": 9.75}, {"member": "e⁻ + InMe2(NHMe) → InMe2⁺ + NHMe + 2 e⁻", "ωB97M-V": 8.76, "PBE0-D3(BJ)": 8.6, "r²SCAN-D4": 8.58, "B2GP-PLYP-D3(BJ)": 8.73, "CCSD(T)": 8.87}, {"member": "e⁻ + SiMe2(NHMe) → SiMe2⁺ + NHMe + 2 e⁻", "ωB97M-V": 10.77, "PBE0-D3(BJ)": 10.8, "r²SCAN-D4": 10.74, "B2GP-PLYP-D3(BJ)": 10.84, "CCSD(T)": 10.99}, {"member": "e⁻ + PMe2(NHMe) → PMe2⁺ + NHMe + 2 e⁻", "ωB97M-V": 11.01, "PBE0-D3(BJ)": 11.03, "r²SCAN-D4": 10.93, "B2GP-PLYP-D3(BJ)": 11.06, "CCSD(T)": 11.16}, {"member": "e⁻ + AsMe2(NHMe) → AsMe2⁺ + NHMe + 2 e⁻", "ωB97M-V": 10.42, "PBE0-D3(BJ)": 10.42, "r²SCAN-D4": 10.37, "B2GP-PLYP-D3(BJ)": 10.48, "CCSD(T)": 10.58}, {"member": "e⁻ + SbMe2(NHMe) → SbMe2⁺ + NHMe + 2 e⁻", "ωB97M-V": 9.95, "PBE0-D3(BJ)": 9.89, "r²SCAN-D4": 9.87, "B2GP-PLYP-D3(BJ)": 9.96, "CCSD(T)": 10.03}], "agreement": {"margin": 0.05, "all methods": {"on_each_member's_sign": {"agree": 8, "disagree": 0}, "on_each_pair's_order": {"agree": 27, "disagree": 0, "too_close_to_tell": 1}}, "PBE0-D3(BJ) against ωB97M-V": {"on_each_member's_sign": {"agree": 8, "disagree": 0}, "on_each_pair's_order": {"agree": 27, "disagree": 0, "too_close_to_tell": 1}, "mean_difference": -0.0487, "mean_absolute_difference_as_percent_of_the_mean_size": 0.6, "mean_absolute_difference_in_changes_between_members_as_percent_of_their_mean_size": 8.1}, "r²SCAN-D4 against ωB97M-V": {"on_each_member's_sign": {"agree": 8, "disagree": 0}, "on_each_pair's_order": {"agree": 27, "disagree": 0, "too_close_to_tell": 1}, "mean_difference": -0.0962, "mean_absolute_difference_as_percent_of_the_mean_size": 0.9, "mean_absolute_difference_in_changes_between_members_as_percent_of_their_mean_size": 5.8}, "B2GP-PLYP-D3(BJ) against ωB97M-V": {"on_each_member's_sign": {"agree": 8, "disagree": 0}, "on_each_pair's_order": {"agree": 27, "disagree": 0, "too_close_to_tell": 1}, "mean_difference": 0.03, "mean_absolute_difference_as_percent_of_the_mean_size": 0.4, "mean_absolute_difference_in_changes_between_members_as_percent_of_their_mean_size": 3.7}, "CCSD(T) against ωB97M-V": {"on_each_member's_sign": {"agree": 8, "disagree": 0}, "on_each_pair's_order": {"agree": 27, "disagree": 0, "too_close_to_tell": 1}, "mean_difference": 0.159, "mean_absolute_difference_as_percent_of_the_mean_size": 1.5, "mean_absolute_difference_in_changes_between_members_as_percent_of_their_mean_size": 5.4}}}, {"quantity": "the threshold at 0 K of dissociative attachment, with the electron on what remains, in eV", "methods_and_checks": ["A threshold is the least energy that an electron has to bring for the parts at rest, with no barrier or resonance calculated, and a negative one means that the step gives out energy. Single points in PySCF, in a triple-zeta basis with diffuse functions (quadruple zeta for CCSD(T)), on ωB97X-D3(BJ) structures, with a shared spin–orbit shift and, unless the value is vertical, zero-point energy. A member may never have been made. Each ion has the lowest form that any start reached. Other isomers weren't searched for, and may lie lower. Thresholds of attachment aren't checked against measurements."], "members": [{"member": "e⁻ + BMe2(NHMe) → BMe2⁻ + NHMe", "ωB97M-V": 5.56, "PBE0-D3(BJ)": 5.52, "r²SCAN-D4": 5.36, "B2GP-PLYP-D3(BJ)": 5.57, "CCSD(T)": 5.44}, {"member": "e⁻ + AlMe2(NHMe) → AlMe2⁻ + NHMe", "ωB97M-V": 3.49, "PBE0-D3(BJ)": 3.35, "r²SCAN-D4": 3.35, "B2GP-PLYP-D3(BJ)": 3.53, "CCSD(T)": 3.42}, {"member": "e⁻ + GaMe2(NHMe) → GaMe2⁻ + NHMe", "ωB97M-V": 2.68, "PBE0-D3(BJ)": 2.64, "r²SCAN-D4": 2.56, "B2GP-PLYP-D3(BJ)": 2.77, "CCSD(T)": 2.74}, {"member": "e⁻ + InMe2(NHMe) → InMe2⁻ + NHMe", "ωB97M-V": 1.72, "PBE0-D3(BJ)": 1.63, "r²SCAN-D4": 1.51, "B2GP-PLYP-D3(BJ)": 1.71, "CCSD(T)": 1.7}, {"member": "e⁻ + SiMe2(NHMe) → SiMe2⁻ + NHMe", "ωB97M-V": 2.71, "PBE0-D3(BJ)": 2.68, "r²SCAN-D4": 2.6, "B2GP-PLYP-D3(BJ)": 2.79, "CCSD(T)": 2.7}, {"member": "e⁻ + PMe2(NHMe) → PMe2⁻ + NHMe", "ωB97M-V": 2.64, "PBE0-D3(BJ)": 2.58, "r²SCAN-D4": 2.43, "B2GP-PLYP-D3(BJ)": 2.63, "CCSD(T)": 2.59}, {"member": "e⁻ + AsMe2(NHMe) → AsMe2⁻ + NHMe", "ωB97M-V": 2.01, "PBE0-D3(BJ)": 1.99, "r²SCAN-D4": 1.85, "B2GP-PLYP-D3(BJ)": 2.05, "CCSD(T)": 2.01}, {"member": "e⁻ + SbMe2(NHMe) → SbMe2⁻ + NHMe", "ωB97M-V": 1.64, "PBE0-D3(BJ)": 1.6, "r²SCAN-D4": 1.5, "B2GP-PLYP-D3(BJ)": 1.68, "CCSD(T)": 1.64}], "agreement": {"margin": 0.05, "all methods": {"on_each_member's_sign": {"agree": 8, "disagree": 0}, "on_each_pair's_order": {"agree": 25, "disagree": 0, "too_close_to_tell": 3}}, "PBE0-D3(BJ) against ωB97M-V": {"on_each_member's_sign": {"agree": 8, "disagree": 0}, "on_each_pair's_order": {"agree": 25, "disagree": 0, "too_close_to_tell": 3}, "mean_difference": -0.0575, "mean_absolute_difference_as_percent_of_the_mean_size": 2.0, "mean_absolute_difference_in_changes_between_members_as_percent_of_their_mean_size": 3.1}, "r²SCAN-D4 against ωB97M-V": {"on_each_member's_sign": {"agree": 8, "disagree": 0}, "on_each_pair's_order": {"agree": 25, "disagree": 0, "too_close_to_tell": 3}, "mean_difference": -0.161, "mean_absolute_difference_as_percent_of_the_mean_size": 5.7, "mean_absolute_difference_in_changes_between_members_as_percent_of_their_mean_size": 3.5}, "B2GP-PLYP-D3(BJ) against ωB97M-V": {"on_each_member's_sign": {"agree": 8, "disagree": 0}, "on_each_pair's_order": {"agree": 25, "disagree": 0, "too_close_to_tell": 3}, "mean_difference": 0.035, "mean_absolute_difference_as_percent_of_the_mean_size": 1.4, "mean_absolute_difference_in_changes_between_members_as_percent_of_their_mean_size": 3.2}, "CCSD(T) against ωB97M-V": {"on_each_member's_sign": {"agree": 8, "disagree": 0}, "on_each_pair's_order": {"agree": 26, "disagree": 0, "too_close_to_tell": 2}, "mean_difference": -0.0262, "mean_absolute_difference_as_percent_of_the_mean_size": 1.5, "mean_absolute_difference_in_changes_between_members_as_percent_of_their_mean_size": 4.6}}}]}